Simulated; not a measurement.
{"formula": "KLiSn", "space_group": "I4/mmm", "property": "electric field gradients and quadrupole couplings", "method": {"name": "r²SCAN", "program": "dft", "known_error": "In our tests on 74 crystals, 83 quadrupole couplings of various elements lay typically 10% from the measured ones, and within 25% four times in five, though small ones can be far off."}, "notes": ["The gradients are for atoms at rest. Vzz is the tensor's principal value of largest size. A coupling is the size of eQVzz/h, for the isotope's tabulated quadrupole moment Q (Stone, IAEA, INDC(NDS)-0833, 2021).", "Spin–orbit coupling is left out, which can move the gradients at and beside Sn. In our tests it moved some heavy elements' by next to nothing, and Bi's in Bi₂Se₃ by over half."], "caution": "Some of these results are doubtful; see the notes after them.", "values": {"sites": {"K": {"Vzz_1e21_V_per_m2": 0.49, "asymmetry": 0.0, "isotope": "39K", "quadrupole_coupling_size_MHz": 0.714, "highest_NQR_line_MHz": 0.357}, "Li": {"Vzz_1e21_V_per_m2": 0.22, "asymmetry": 0.82, "Vzz_axis": "at right angles to c", "isotope": "7Li", "quadrupole_coupling_size_MHz": 0.211, "highest_NQR_line_MHz": 0.117}, "Sn": {"Vzz_1e21_V_per_m2": -1.02, "asymmetry": 0.0}}}, "structure": {"cell": {"a": 4.995, "c": 15.791}, "sites": [["K", "4e", 0, 0, 0.1766], ["Li", "4c", 0, 0.5, 0], ["Sn", "4e", 0, 0, 0.4098]], "relaxed_in": "r²SCAN", "starting_structure": "a calculated one from the Alexandria database"}, "ground_state": {"method": "r²SCAN", "program": "dft", "energy_above_hull_meV_per_atom": 10, "magnetic_order": "none"}, "notes_on_the_results": {"notes": ["At K and Sn, a coarser mesh of k-points may change the gradient by up to a quarter, or by 0.04 × 10²¹ V/m² where it is small.", "Where the asymmetry is near 1, Vzz's sign and axis say little."]}, "run_times": {"this_property": ["r²SCAN single point with electric field gradients (6 atoms, 2,304 k-points): 11 s on 16 vCPUs (Intel Xeon).", "r²SCAN single point with electric field gradients (6 atoms, 972 k-points): 24 s on 4 vCPUs (Intel Xeon).", "Together these used 4.5 vCPU-minutes."]}}